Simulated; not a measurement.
{"formula": "KB3N2H12", "space_group": "Cmcm", "property": "relaxed structure and formation energy", "method": {"name": "r²SCAN", "program": "dft", "known_error": "On compounds other than oxides and halides in our tests, it missed measured formation enthalpies by 0.06 eV per atom and volumes by 1.6% on average. Its competing phases and elements may have used one too. Put on one zero, their energies agreed within 0.13 meV per atom in nine of ten, but about one magnetic run in fifty ended in another state."}, "notes": ["The hull is built from a list of measured and predicted phases of these elements, in the same method. Most of those were relaxed by a learned potential and then loosely by DFT, which in a few left the potential's cell as it was.", "The formation energy leaves out zero-point energy, which matters with so much hydrogen, and in our tests those of compounds rich in N–H bonds lay 0.06 to 0.19 eV per atom below their measured enthalpies.", "A label such as B1 counts that element's sites, in the structure's order.", "The formation energy is relative to bcc K, α-rhombohedral B, N₂ molecules and H₂ molecules.", "Our list of phases has no other structure of this formula, so none was compared.", "The gap in r²SCAN is typically 20 to 30% too narrow, by our tests."], "caution": "Some of these results are doubtful; see the notes after them.", "structure": {"cell": {"a": 5.132, "b": 7.313, "c": 19.092}, "sites": [["K", "4a", 0, 0, 0], ["B", "4c", 0, 0.273, 0.25], ["B", "8f", 0, 0.2678, 0.1132], ["N", "8f", 0, 0.3925, 0.1811], ["H", "8f", 0, 0.1068, 0.1303], ["H", "8g", 0.1967, 0.1813, 0.25], ["H", "16h", 0.157, 0.4777, 0.1804], ["H", "16h", 0.195, 0.2956, 0.0779]], "relaxed_in": "r²SCAN", "before_relaxation": {"source": "a measured one from the Crystallography Open Database", "space_group": "Cmcm", "cell": {"a": 4.709, "b": 7.599, "c": 18.744}, "sites": [["K", "4a", 0, 0, 0], ["B", "4c", 0, 0.293, 0.25], ["B", "8f", 0, 0.3032, 0.1076], ["N", "8f", 0, 0.4092, 0.1818], ["H", "8f", 0, 0.164, 0.1181], ["H", "8g", 0.194, 0.208, 0.25], ["H", "16h", 0.153, 0.4762, 0.1818], ["H", "16h", 0.19, 0.338, 0.077]]}}, "values": {"formation_energy_eV_per_atom": -0.391, "energy_above_hull_meV_per_atom": 67, "cohesive_energy_eV_per_atom": 3.56, "band_gap_eV": 5.82, "gap_is_direct": true, "least_direct_gap_eV": 5.82, "density_g_per_cm3": 1.03, "volume_Å3_per_atom": 9.95, "magnetic_order": "none", "dimensions_of_bonding": 3, "is_polar": false, "nearest_neighbours_Å": {"N–H": 1.02, "B–H": 1.21, "K–H": 2.61}, "neighbours": {"K": "10 H (2 at 2.61, 4 at 2.63 and 4 at 2.81 Å)", "B1": "2 H at 1.21 Å (113° apart) and 2 N at 1.58 Å (N–B–N 113°)", "B2": "3 H at 1.22 Å and 1 N at 1.58 Å", "N": "2 H at 1.02 Å (105° apart) and 2 B at 1.58 Å (B–N–B 111°)", "H1": "1 B at 1.22 Å and 1 K at 2.61 Å", "H2": "1 B at 1.21 Å", "H3": "1 N at 1.02 Å", "H4": "1 B at 1.22 Å and 2 K at 2.63 and 2.81 Å"}, "shortest_distances_of_other_pairs_Å": {"K–B": 2.92}, "lowest_mixture_of_other_formulas": [{"formula": "H2", "share_of_atoms": 0.444}, {"formula": "KBH4", "space_group": "P4_2/nmc", "share_of_atoms": 0.333, "formation_energy_eV_per_atom": -0.455, "structure_is_from": "the Materials Project"}, {"formula": "BN", "space_group": "P6_3/mmc", "share_of_atoms": 0.222, "formation_energy_eV_per_atom": -1.379, "structure_is_from": "the Materials Project"}], "energy_above_that_mixture_meV_per_atom": 67}, "measured": ["Measured at 298 K: a = 4.709 Å, b = 7.599 Å and c = 18.744 Å (Owarzany et al., Inorganic Chemistry, 2015; COD 4344833). The relaxed volume is 6.8% larger. In the measured cell, the relaxed fractional coordinates put every atom but H within 0.29 Å of its measured place, and every H within 0.50 Å. A measured place of H is often rough, above all where it was found with X-rays, which hardly see H and put it too near the atom that it is bonded to.", "Measured: volume 9.32 Å³/atom (298 K, diffraction)."], "notes_on_the_results": {"notes": ["DFT reaches this structure both by itself and after a learned potential has taken the relaxation's first steps. No distortion of lower symmetry was looked for, except any that an order of spins or orbitals brings, so the crystal may be unstable against one.", "Its volume ends 7% larger and its cell's a ends 9% longer than in the measured structure from which it began, which is beyond the usual error.", "The relaxed crystal is itself among the listed phases, and the Materials Project or the COD lists a sample in its space group.", "No moments survive from a start with parallel spins.", "The band gap is direct, at the zone-boundary point k = (0, 1, 0). Here k is in the reciprocal axes of the conventional cell."]}, "run_times": {"relaxation_and_ground_state": ["The learned potential PET-MAD, first guess at the structure, which DFT may not use (36 atoms): 13 s on 4 vCPUs (Intel Xeon).", "r²SCAN single point, 2 runs (36 atoms): 7 s (144 k-points) and 8 s (32 k-points, spin-polarised) on 16 vCPUs (AMD EPYC).", "r²SCAN single point (36 atoms, 32 k-points, spin-polarised): 14 s on 4 vCPUs (AMD EPYC).", "r²SCAN relaxation, 3 runs (36 atoms): from 5 s (21 k-points, 2 steps) to 15 s (32 k-points, 10 steps) on 16 vCPUs (AMD EPYC), summing to 31 s.", "r²SCAN single point with band energies (36 atoms, 32 k-points, bands at 49 k-points): 8 s on 16 vCPUs (AMD EPYC).", "r²SCAN single point with band energies (36 atoms, 32 k-points, bands at 4 k-points): 8 s on 4 vCPUs (AMD EPYC).", "Together these used 17 vCPU-minutes."]}}